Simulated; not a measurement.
{"formula": "Hf3As2", "space_group": "Pnma", "property": "plasma frequency and Fermi velocity", "method": {"name": "r²SCAN", "program": "The DFT code and BoltzTraP2 26.3.1", "known_error": "In our tests on 28 metals, its plasma frequencies missed the measured ones by 13% in the median and were mostly too high, most of all in the magnets Fe and FeSn, at 1.7 and 2.6 times the measured."}, "notes": ["BoltzTraP2 interpolated the bands from 268 irreducible k-points. The sums over the Fermi surface are at 300 K, without spin–orbit coupling. The plasma frequency is Drude's, unscreened. All electrons are taken to have one mean free path λ, which isn't calculated. Correlations that make electrons heavier are left out."], "structure": {"cell": {"a": 10.502, "b": 3.669, "c": 10.051}, "sites": [["Hf", "4c", 0.0438, 0.25, 0.1257], ["Hf", "4c", 0.2133, 0.25, 0.7958], ["Hf", "4c", 0.3725, 0.25, 0.0694], ["As", "4c", 0.3061, 0.25, 0.5012], ["As", "4c", 0.4687, 0.25, 0.8237]], "relaxed_in": "r²SCAN", "starting_structure": "a calculated one from the Materials Project"}, "values": {"plasma_frequency_eV": 2.22, "rms_fermi_velocity_1e5_m_per_s": 3.1, "resistivity_times_mean_free_path_1e-16_ohm_m2": 34.0, "lowest_plasma_frequency_eV": 1.92, "highest_plasma_frequency_eV": 2.59, "resistivity_times_mean_free_path_along_best_axis_1e-16_ohm_m2": 29.8, "resistivity_times_mean_free_path_along_worst_axis_1e-16_ohm_m2": 37.9}, "ground_state": {"method": "r²SCAN", "program": "dft", "energy_above_hull_meV_per_atom": 0, "magnetic_order": "none"}, "notes_on_the_results": {"notes": ["The plasma frequency is 2.59 eV along c, 2.11 along a and 1.92 along b, with a root mean square of 2.22. On their own k-mesh, these sums have 0.38 states per eV and atom at the Fermi level.", "The resistivity times λ is 29.8 × 10⁻¹⁶ Ω m² along c, 35.4 along a and 37.9 along b, with a harmonic mean of 34.0."]}, "run_times": {"this_property": ["r²SCAN single point with band energies, 5 runs (20 atoms, 126 k-points): from 33 s (bands at 108 k-points) to 77 s (bands at 268 k-points) on 16 vCPUs (AMD EPYC), summing to 4.8 min.", "BoltzTraP2, band interpolation and Boltzmann transport, 3 runs (20 atoms, 8 bands): from 2 s (50 irreducible k-points) to 3 s (268 irreducible k-points) on 4 vCPUs (AMD EPYC), summing to 7 s.", "Together these used 78 vCPU-minutes."]}}